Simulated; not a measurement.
{"formula": "NaSmP2S6", "space_group": "P2_1/c", "property": "the band gap in LAK, TASK, mTASK or HLE17, semilocal stand-ins for a hybrid", "method": {"name": "a meta-GGA made for gaps, starting from the crystal as relaxed in r²SCAN", "program": "VASP 6.6.1", "settings": {"functional": "mTASK"}, "run_in": "mTASK", "in_general": "Each meta-GGA is self-consistent on the ground state's structure and magnetic order, without spin–orbit coupling. Against measured gaps, our mean signed errors for s–p semiconductors and for insulators over 4.5 eV were: TASK +0.1 and −0.5 eV, mTASK +0.4 and +0.5, LAK −0.2 and −2.4, HLE17 −0.3 and −1.7, and r²SCAN −0.6 and −2.5. All were low for oxides with empty d shells, and TASK averaged −0.7 in oxides and fluorides. VASP gives the levels, and our own scripts find the band edges. Any check in GPAW calls Libxc through a wrapper of our own for LAK and HLE17, and makes some of its PAW files afresh.", "caveats": ["Our PAW files hold the 4f electrons of Sm in the core, as those of a trivalent ion, so its 4f moments and levels are left out unless a method treats that shell by name."]}, "values": {"band_gap_in_mTASK_in_eV": 4.09, "excess_of_the_least_direct_gap_over_the_band_gap_in_mTASK_in_eV": 0.1}, "structure": {"cell": {"a": 11.722, "b": 7.356, "c": 11.123, "beta": 111.6}, "sites": [["Na", "4e", 0.1425, 0.1114, 0.3764], ["Sm", "4e", 0.3473, 0.611, 0.5898], ["P", "4e", 0.1926, 0.6147, 0.2456], ["P", "4e", 0.3243, 0.1031, 0.7484], ["S", "4e", 0.0869, 0.5056, 0.3316], ["S", "4e", 0.1215, 0.6991, 0.0607], ["S", "4e", 0.2189, 0.2037, 0.131], ["S", "4e", 0.3049, 0.6863, 0.8523], ["S", "4e", 0.4065, 0.1866, 0.9348], ["S", "4e", 0.4492, 0.5207, 0.1868]], "relaxed_in": "r²SCAN", "starting_structure": "a measured one from the Crystallography Open Database"}, "notes_on_the_results": {"notes": ["Band gap in mTASK, by VASP, on the structure that r²SCAN gave: 4.09 eV, indirect, from a point near k = (0.29, 0.3, −0.36) to the zone-boundary point k = (0, 0, 0.5). The least direct gap is 4.19 eV, at a point near k = (0.54, 0, −0.27). Here k is in the reciprocal axes of the conventional cell.", "Band gap in r²SCAN itself, by our DFT code in the ground state: 3.15 eV, indirect, from a point near k = (0.3, 0.3, −0.36) to a point near k = (0.04, 0, −0.4)."]}, "run_times": {"this_calculation": ["VASP, mTASK ground state and band-edge search (40 atoms, 12 k-points): 97 min on 16 vCPUs (Intel Xeon)."]}}